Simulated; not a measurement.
{"property": "capture of carriers at a defect's level", "host": "α-Al₂O₃", "formula": "Al2O3", "space_group": "R-3c", "defect": "Mg on a site of Al next to Zn on a site of Al", "symbol": "Mg_Al–Zn_Al", "level": "(0/-1)", "series": ["Capture at the levels of Mg_Al–Zn_Al in α-Al₂O₃", "Capture at the (0/-1) level of Mg_Al in α-Al₂O₃, alone and with a neighbouring defect", "Capture at the (0/-1) level of Zn_Al in α-Al₂O₃, alone and with a neighbouring defect"], "method": "Every value is calculated by DFT, and not measured, in our plane-wave PAW DFT code. Each is under its method's name: the screened hybrid HSE06; DD-r²SCAN, which is r²SCAN with a share of 1/ε∞ = 0.322 of unscreened exact exchange; the middle-range hybrid HISS; or plain r²SCAN, whose gap is too narrow. The cell has 190 sites, on r²SCAN's lattice, with one mean-value k-point and smooth cutoffs centred on 510 eV (HSE06 and HISS) and 540 eV (DD-r²SCAN and r²SCAN). Each charge's start came from a search of many sites, shapes and spins in r²SCAN and HSE06, on an earlier build. HSE06 relaxed those starts. To find two states that a downhill path joins, one charge's structure is then given the other charge and relaxed. Each method relaxed both states at those spins, and followed each along the line through the minima, with closed shells kept unpolarised. Lower electronic states were searched for at both minima's structures, and not at the other points. The points take a looser SCF tolerance than the default, which moved a test's energy by under 0.2 meV. Where the carrier leaves its orbital on the defect, the difference of the two curves is extended as a straight line. Levels have Kumagai and Oba's correction (Phys. Rev. B 89, 195205), and count from that method's own band edges. The ions beyond the cell are added, as a second vibration that a point charge displaces, to the relaxation energies, Huang–Rhys factors, light, barriers and cross-sections. Cross-sections follow Alkauskas, Yan and Van de Walle (Phys. Rev. B 90, 075202), on each method's anharmonic curves. All take HSE06's electron–phonon coupling with the bands within 26 meV of the edge, uncorrected for the cell's charge, and a point charge's Sommerfeld factor at HSE06's harmonic mean mass. That analysis is by our own code. There is no spin–orbit coupling, dispersion term, vibrational entropy or narrowing of the gap by vibrations.", "lab_check": {"result": "This kind missed most of the marks that were set before it was compared with measurements. Only its levels passed. The figures are HSE06's, mostly for Si, Ge and GaN, and no gate oxide or silicon nitride was checked.", "levels": "Passed in HSE06 and DD-r²SCAN, and missed in the other two. 55 of 57 were found, and missed by 0.13 eV on average (10% of the gap), and by up to 0.67. DD-r²SCAN's missed by 0.13, HISS's by 0.18 and r²SCAN's by 0.28. Differences within a host missed by 0.14 eV, which is 90% of their mean size, though those over 0.2 eV had the right sign in 93% of pairs. The only three in oxides (Ga₂O₃ and ZnO) were all about 0.4 eV too shallow (34 to 71% of their depth). HSE06's gaps of GaN and AlN are 8% too narrow, and the other hybrids' 5 to 16% too wide. Oxides' gaps may be further off.", "relaxation_energies": "Missed. 20 were too large by 0.17 eV on average (53% of the measured mean), as an offset and not a factor, and the other hybrids' were larger still. In GaN about 0.07 eV of that comes from how the measured ones are defined. Changes within a host were good to 28%, and those over 0.1 eV had the right sign in 96% of pairs. Ten phonon energies were 37% too low, largely as they leave out the ions beyond the cell.", "light": "Missed. All 16 energies were too low, by 0.45 eV on average (17%; DD-r²SCAN's missed by 12% and HISS's by 11%) and by up to 1.3 in ZnO, though changes over 0.2 eV within a host all had the right sign. Ten widths in GaN were within 11% on average, but their order was unreliable.", "cross_sections": "Missed badly. 30 of 44 got a value. The 16 that release under three times their relaxation energy were off by a median factor of 10, and by up to 10⁵. The other 14 were off by a median factor of about 6,000, and by up to 10¹⁰ or more, nearly all too low, as were all 7 at attractive centres.", "barriers": "Missed. The cross-sections' own had a value for only 11, which missed by 0.02 eV on average, or as much as their size. Of the 16 classical barriers on the curves, 8 were under 0.1 eV, and the rest were 0.12 to 2.3 eV. So a high barrier or a small cross-section here doesn't show that the real capture is slow."}, "known_error": "A random sample, of 69 levels of 25 defects, was repeated in HSE06 in a cell about twice as large, at one k-point. In gaps over 2 eV the levels moved by 0.3% of the gap on average, the relaxation energies by 1.5% of their mean and the barriers by 5% of theirs. In narrower gaps those were 1.3%, 7% and 27%, the last mostly in a few cases. Cross-sections typically moved under twofold, but at worst by over 10⁵ (in Ge). By the later, fuller set of those repeats, about one in nine distances between the minima, and one in seven Huang–Rhys factors, moved by 10% or more. Searching 26 crossings in all coordinates changed their barriers by about 20% of their mean, and lowered 5 by over 0.1 eV. In a small cell, VASP's HSE06 repeated 172 sums of the two relaxation energies to 0.3% of their mean in the wider gaps, and to 0.5% in the narrower. In one more it ended in another electronic state, and was 55% higher. A barrier that rests on an extended curve is rough. Searching 61 defects again, with three times the random moves, found a lower state at 7 of their 183 stable charges (4%).", "definitions": "Q is the mass-weighted distance along the straight line from the higher charge's minimum (x = 0) to the lower's (x = 1). A charge's relaxation energy is its energy at the other's structure above its own minimum. Its phonon energy is from the cell's curvature along Q about that minimum, and its Huang–Rhys factor counts the phonons in its relaxation. A barrier on the curves is the least classical energy at which the two states meet, with the carrier at its band's edge. Tunnelling or a crossing off the line can make a real activation energy far lower, and a repulsive centre's field adds to it. Marcus's is (released − λ)²/4λ, for the mean relaxation energy λ, where the two are within twofold. A capture is inverted if it releases more than the final charge's relaxation energy. Light's energies are vertical ones, between the level and that band's edge. They're given where they lie in the gap and both charges keep the carrier on the defect, and don't show that it glows. A width is at half height, for a Gaussian. It takes one vibration along the line for all those in the cell, and so is narrower than they would give wherever soft and stiff ones both take part. A cross-section is for direct capture by many phonons alone, into one final structure, and is the coefficient over √(3kT/m), with the density-of-states mass. It leaves out capture through excited or hydrogen-like states, other vibrations, Auger capture and light, so a real one can be far larger. The carrier is taken to be in its band, though many oxides trap holes by themselves. A host's atom between the sites, with an empty site beside it, has sometimes just swung aside by about 1 Å, with its bonds whole. A small v is a vacancy.", "notes_with_values_in_HSE06_unless_they_name_another_method": ["Some of these results are doubtful; see the notes after them."], "band_gap_eV": {"HSE06": 8.11, "DD-r²SCAN": 10.15, "HISS": 9.45, "r²SCAN": 7.15}, "level_above_valence_band_eV": {"HSE06": 0.99, "DD-r²SCAN": 1.87, "HISS": 1.33, "r²SCAN": 0.64}, "distance_between_the_minima_u½Å": {"HSE06": 1.21, "DD-r²SCAN": 1.95, "HISS": 1.94, "r²SCAN": 0.83}, "longest_move_of_an_atom_Å": {"HSE06": 0.1, "DD-r²SCAN": 0.17, "HISS": 0.18, "r²SCAN": 0.06}, "part_of_each_relaxation_energy_from_ions_beyond_the_cell_eV": 0.39, "states": [{"charge": 0, "net_spin_μB": 2, "structure_in_HSE06": "One Mg lies on a 6-fold site of Al, with 6 O at 1.93 to 2.07 Å. One Zn lies on a 6-fold site of Al, with 6 O at 1.92 to 2.24 Å. Those two atoms are 2.89 Å apart.", "relaxation_energy_eV": {"HSE06": 0.76, "DD-r²SCAN": 1.11, "HISS": 1.04, "r²SCAN": 0.6}, "phonon_energy_meV": {"HSE06": 47, "DD-r²SCAN": 45, "HISS": 44, "r²SCAN": 51}, "Huang_Rhys_factor": {"HSE06": 11.0, "DD-r²SCAN": 20.0, "HISS": 18.0, "r²SCAN": 7.6}}, {"charge": -1, "net_spin_μB": 1, "structure_in_HSE06": "One Mg lies on a 6-fold site of Al, with 6 O at 1.95 to 2.07 Å. One Zn lies on a 6-fold site of Al, with 6 O at 1.90 to 2.28 Å. Those two atoms are 2.86 Å apart.", "relaxation_energy_eV": {"HSE06": 0.83, "DD-r²SCAN": 1.48, "HISS": 1.45, "r²SCAN": 0.67}, "phonon_energy_meV": {"HSE06": 50, "DD-r²SCAN": 51, "HISS": 50, "r²SCAN": 58}, "Huang_Rhys_factor": {"HSE06": 12.0, "DD-r²SCAN": 25.0, "HISS": 25.0, "r²SCAN": 8.3}}], "electron_capture": {"reaction": "Mg_Al–Zn_Al(0) + e⁻ → Mg_Al–Zn_Al(-1)", "centre": "neutral", "energy_released_eV": {"HSE06": 7.13, "DD-r²SCAN": 8.28, "HISS": 8.12, "r²SCAN": 6.51}, "barrier_rests_on_an_extended_curve_in": "HSE06, DD-r²SCAN, HISS and r²SCAN", "barrier_on_the_curves_eV": {"HSE06": "over 2.5", "DD-r²SCAN": "over 2.5", "HISS": "over 2.5", "r²SCAN": "over 2.5"}, "Marcus's_barrier_eV": {"HSE06": "over 2.5", "DD-r²SCAN": "over 2.5", "HISS": "over 2.5", "r²SCAN": "over 2.5"}, "emitted_light_eV": {"HSE06": 6.29, "DD-r²SCAN": 6.8, "HISS": 6.66, "r²SCAN": 5.85}, "its_width_at_0_K_eV": {"HSE06": 0.6, "DD-r²SCAN": 0.73, "HISS": 0.73, "r²SCAN": 0.57}, "absorbed_light_that_frees_the_carrier_eV": {"HSE06": 7.88, "DD-r²SCAN": 9.39, "HISS": 9.16, "r²SCAN": 7.11}, "doubts_on_the_cross_section": "In HSE06 the capture releases over three times its relaxation energy, where one vibration gives far too little, and other routes usually take over.", "direct_multiphonon_cross_section_at_300_K_cm²": {"HSE06": "under 1e-24", "DD-r²SCAN": "under 1e-24", "HISS": "under 1e-24", "r²SCAN": "under 1e-24"}, "in_HSE06": {"coupling_eV_per_u½Å": 0.0054, "coupling_taken_at": "Mg_Al–Zn_Al(-1)", "Sommerfeld_factor_at_300_K": 1.0}}, "hole_capture": {"reaction": "Mg_Al–Zn_Al(-1) + h⁺ → Mg_Al–Zn_Al(0)", "centre": "attractive", "energy_released_eV": {"HSE06": 0.99, "DD-r²SCAN": 1.87, "HISS": 1.33, "r²SCAN": 0.64}, "barrier_rests_on_an_extended_curve_in": "HSE06 and r²SCAN", "barrier_on_the_curves_eV": {"HSE06": 0.02, "HISS": 0.04, "r²SCAN": 0.0}, "Marcus's_barrier_eV": {"HSE06": 0.01, "DD-r²SCAN": 0.06, "HISS": 0.0, "r²SCAN": 0.0}, "emitted_light_eV": {"HSE06": 0.23, "DD-r²SCAN": 0.76, "HISS": 0.29}, "its_width_at_0_K_eV": {"DD-r²SCAN": 0.54}, "absorbed_light_that_frees_the_carrier_eV": {"HSE06": 1.82, "DD-r²SCAN": 3.35, "HISS": 2.78, "r²SCAN": 1.3}, "doubts_on_the_cross_section": "An attractive centre often captures much faster through its hydrogen-like states.", "direct_multiphonon_cross_section_at_300_K_cm²": {"HSE06": 1.7e-15, "DD-r²SCAN": 1.1e-16, "HISS": 3.1e-15, "r²SCAN": 1.3e-15}, "its_range_among_the_hybrids_in_decades": 1.4, "in_HSE06": {"coupling_eV_per_u½Å": 0.0059, "coupling_taken_at": "Mg_Al–Zn_Al(0)", "Sommerfeld_factor_at_300_K": 15.0, "coefficient_at_300_K_cm³_per_s": 1.4e-08, "cross_section_cm²": {"150 K": 3.4e-15, "450 K": 1.2e-15}, "its_activation_energy_near_300_K_eV": -0.02}}, "agreement_between_methods": {"the_level_lies": {"in the gap's lower half": "HSE06, DD-r²SCAN, HISS and r²SCAN"}, "the_lower_barrier_on_the_curves_is": {"the hole's": "HSE06, DD-r²SCAN, HISS and r²SCAN"}, "the_electron's_capture_is": {"inverted": "HSE06, DD-r²SCAN, HISS and r²SCAN"}, "the_hole's_capture_is": {"inverted": "HSE06, DD-r²SCAN, HISS and r²SCAN"}, "range_of_λ_among_the_hybrids_as_percent_of_its_mean": 45}, "atoms_in_HSE06": {"orbital_that_takes_the_carrier": "By Löwdin's projections at x = 0.5 and one k-point, which can make like atoms differ, it has 25% on O1 (mostly p), 15% on O8 (mostly p), 13% on O10 (mostly p), 13% on O3 (mostly p) and 10% on Zn1 (mostly d), and 3% on the half of the atoms that is furthest from the defect.", "bonds_and_near_distances_that_change_most_Å_from_0_to_-1": ["O10–Zn1 2.071 → 2.196", "O8–Zn1 2.049 → 2.149", "O1–Al1 1.942 → 1.866", "O3–Al4 1.979 → 1.917", "Al2–O8 1.997 → 1.940", "Al3–O1 1.837 → 1.782"], "columns": "atom | place at x = 0, in Å from the defect's middle | move to x = 1, in Å | moments at x = 0 and 1, in μB | Bader charges likewise", "nearest_atoms": ["Mg1 | -1.23 -0.70 -0.30 | 0.03 -0.01 0.03 | 0.01 0.01 | 1.74 1.74", "Zn1 | 1.23 0.70 0.30 | -0.02 -0.02 0.10 | 0.17 0.05 | 1.46 1.39", "O1 | 0.26 -0.74 1.12 | -0.03 -0.02 0.04 | 0.30 0.02 | -1.36 -1.60", "O2 | 2.98 0.58 1.10 | 0.01 0.00 0.00 | 0.02 0.02 | -1.62 -1.62", "O3 | 0.39 2.26 1.05 | 0.00 0.05 0.02 | 0.15 0.02 | -1.50 -1.62", "O4 | -2.96 -0.53 -1.13 | 0.02 0.00 0.00 | 0.00 0.01 | -1.71 -1.72", "O5 | -0.42 -2.25 -1.13 | 0.00 -0.01 -0.01 | 0.01 0.00 | -1.71 -1.72", "O6 | -0.33 0.76 -1.31 | 0.00 0.01 0.02 | 0.61 0.64 | -1.13 -1.11", "O7 | -1.92 -1.98 1.14 | -0.04 -0.02 0.00 | 0.04 0.00 | -1.68 -1.72", "O8 | 1.94 -0.56 -1.16 | 0.01 -0.01 -0.03 | 0.17 0.01 | -1.52 -1.66", "O9 | -1.95 0.63 1.12 | 0.00 0.01 0.00 | 0.00 0.00 | -1.72 -1.72", "O10 | 1.89 2.00 -1.17 | 0.02 0.02 -0.03 | 0.16 0.05 | -1.53 -1.64", "Al1 | -1.21 -0.67 2.38 | 0.02 -0.02 -0.02 | 0.00 0.00 | 2.59 2.59", "Al2 | 1.21 0.74 -2.49 | 0.03 -0.01 0.06 | 0.01 0.01 | 2.59 2.59", "Al3 | 1.22 -2.07 1.94 | -0.03 0.01 -0.02 | 0.01 0.00 | 2.59 2.59", "Al4 | 1.19 3.47 2.40 | -0.02 0.00 -0.02 | 0.00 0.00 | 2.59 2.59"]}, "curves_in_HSE06": {"columns": "x | Q in u½Å | the cell's energy in eV above its own minimum, of Mg_Al–Zn_Al(0) | of Mg_Al–Zn_Al(-1). Brackets mark a point that the curve leaves out, as one charge's electrons are changing their state there or before it, and a dash one that wasn't obtained.", "points": ["-2.45 | -2.96 | 2.617 | –", "-1.83 | -2.21 | 1.413 | –", "-1.22 | -1.48 | 0.611 | (2.045)", "-0.61 | -0.73 | 0.147 | 1.122", "0.00 | 0.00 | 0.000 | 0.439", "0.25 | 0.30 | 0.024 | 0.247", "0.50 | 0.60 | 0.093 | 0.110", "0.75 | 0.91 | 0.207 | 0.028", "1.00 | 1.21 | 0.361 | 0.000", "1.56 | 1.89 | (0.816) | 0.141", "2.16 | 2.61 | (1.337) | 0.604", "2.76 | 3.34 | – | 1.406", "3.38 | 4.09 | – | 2.607"]}, "host_crystal": {"primitive_cell_Å": ["-4.7596 0.0000 0.0000", "2.3798 -4.1219 0.0000", "-2.3798 1.3740 4.3321"], "supercell_matrix": [[-2, -3, -1], [0, 2, -1], [3, 0, -1]], "nearest_image_Å": 12.7, "means_over_directions_in_r²SCAN": {"optical_permittivity": 3.1, "static_permittivity": 10.1, "mean_longitudinal_optical_phonon_meV": 108}, "masses_of_one_band_and_valley_in_HSE06": {"electron": {"density_of_states": 0.38, "harmonic_mean": 0.38}, "hole": {"density_of_states": 2.1, "harmonic_mean": 0.9}}}, "notes_on_the_results": {"notes_with_values_in_HSE06_unless_they_name_another_method": ["This Mg_Al–Zn_Al(-1) lies 0.06 eV above the lowest that was found at that charge. The level between the two charges' lowest states is at 0.93 eV from the valence band's edge.", "In DD-r²SCAN and HISS the carrier moves to other atoms on the way to the valence band, and the curves follow it. Its first orbital might give a lower barrier."]}, "run_times": ["HSE06 relaxation and search for lower electronic states in our DFT code, 3 runs (190 atoms): 27 to 29 s each on one H100.", "HSE06 in our DFT code: both charges' relaxations, the points of both curves, and the searches for lower electronic states (190 atoms): 190 s on one H100.", "HSE06 relaxation of the perfect supercell, and band edges in the primitive cell, in our DFT code (190 atoms): 22 s on one H200.", "HSE06 electron–phonon couplings with the band edges in our DFT code (190 atoms): 141 s on one H100.", "DD-r²SCAN in our DFT code: both charges' relaxations, the points of both curves, and the searches for lower electronic states (190 atoms): 282 s on one H100.", "DD-r²SCAN relaxation of the perfect supercell, and band edges in the primitive cell, in our DFT code (190 atoms): 14 s on one H200.", "HISS in our DFT code: both charges' relaxations, the points of both curves, and the searches for lower electronic states (190 atoms): 250 s on one H100.", "HISS relaxation of the perfect supercell, and band edges in the primitive cell, in our DFT code (190 atoms): 28 s on one H200.", "r²SCAN in our DFT code: both charges' relaxations, the points of both curves, and the searches for lower electronic states (190 atoms): 1,149 s on 32 vCPUs (AMD EPYC 9755).", "r²SCAN relaxation of the perfect supercell, and band edges in the primitive cell, in our DFT code (190 atoms): 12 s on 32 vCPUs (AMD EPYC)."]}